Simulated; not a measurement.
{"formula": "MnSO3·3H2O", "space_group": "P2_12_12_1", "property": "a calculation that gave no result", "of": {"calculation": "magnetocrystalline anisotropy", "settings": {"functional": "r2SCAN", "self-consistent": false}}, "method": {"name": "magnetocrystalline anisotropy, for the crystal as relaxed in r²SCAN+U+rVV10 (U = 1.7 eV on Mn)", "program": "dft"}, "notes": ["The remaining notes are on the crystal's structure and ground state.", "In our tests on oxides of divalent Mn or Ni, the gap in r²SCAN with a U was mostly too narrow, by up to 1.8 eV.", "r²SCAN+U+rVV10 can choose the wrong magnetic order, or give one to a crystal that really has none."], "structure": {"cell": {"a": 5.587, "b": 9.466, "c": 9.603}, "sites": [["Mn", "4a", 0.2441, 0.1861, 0.2729], ["H", "4a", -0.0001, 0.7441, 0.5386], ["H", "4a", 0.0111, 0.6031, 0.6259], ["H", "4a", 0.0245, 0.4032, 0.1339], ["H", "4a", 0.1707, 0.972, 0.0659], ["H", "4a", 0.0628, 0.0382, 0.6167], ["H", "4a", 0.1803, 0.7914, 0.3476], ["S", "4a", 0.2393, 0.3421, 0.5615], ["O", "4a", -0.0107, 0.7069, 0.6348], ["O", "4a", 0.0073, 0.7996, 0.3666], ["O", "4a", 0.0106, 0.427, 0.599], ["O", "4a", 0.0566, 0.5778, 0.1342], ["O", "4a", 0.2152, 0.9895, 0.6325], ["O", "4a", 0.2242, 0.6286, 0.9057]], "relaxed_in": "r²SCAN+U+rVV10 (U = 1.7 eV on Mn)", "starting_structure": "a measured one from the Crystallography Open Database"}, "ground_state": {"method": "r²SCAN+U+rVV10", "program": "dft", "energy_above_hull_meV_per_atom": 30, "magnetic_order": "antiferromagnetic"}, "notes_on_the_results": {"notes": ["The anisotropy is not settled, since the spins' response to spin–orbit coupling comes out unstable. An unstable response may be the method's fault, or the calculated collinear order may be no minimum."]}, "run_times": {"this_calculation": ["r²SCAN single point with force-theorem magnetic anisotropy, stopped by an error, 2 runs (112 atoms, 3×3×3 k-mesh, spin-polarised): 14 to 19 min each on 16 vCPUs.", "r²SCAN single point with force-theorem magnetic anisotropy, stopped by an error (112 atoms, 3×3×3 k-mesh, spin-polarised): 15 min on 32 vCPUs (AMD EPYC).", "Together these used 17 vCPU-hours."]}}